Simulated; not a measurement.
{"formula": "YMnFeB2", "space_group": "I-4m2", "property": "optical response and colour of a metal", "method": {"name": "r²SCAN", "program": "dft", "known_error": "In our tests on 21 metals, its reflectance near 633 nm missed the measured one by 4 percentage points in the median, but by 19 to 28 in copper, TiN and AuAl₂, and in an earlier test by 38 in VN."}, "notes": ["The spectrum is that of independent particles, without local fields or spin–orbit coupling. The free electrons' damping isn't calculated, but taken as 0.1 eV. The transitions between bands are smeared by 0.1 eV, and their lifetimes, which would smooth peaks and dips, are left out.", "A reflectance is a flat surface's at normal incidence, and the colour is that of its mirror reflection in daylight. They and ε are means over polarisations. The film is free-standing and has that mean ε, and the sunlight is AM1.5G. The sphere is far smaller than the wavelength, and a value for a range is a mean over photon energy.", "These are the figures of the magnetic order that is given, and can change much with that order. The plasma energy and colour can be far off if the moments are false.", "The lowest plasmon is taken as the first energy at which ε₁ rises through zero with an ε₂ under 2, or under 5 if that zero is sharp. The strongest peak of energy loss can lie far higher. Over 8 eV ε₁ often grazes zero, so the plasmon can be many eV wide, and another zero could have counted. Its energy hasn't been tested against measurement.", "The remaining notes are on the crystal's structure and ground state.", "r²SCAN puts the magnetic metals Cr, Fe and Co too low in energy beside many of their compounds, so one that has been made can seem unstable, most of all where that element is among its competing phases.", "r²SCAN can give a metal moments that are too large, or that the real one lacks, and can choose the wrong order."], "caution": "The crystal's structure or ground state is in some doubt; see the notes after the results.", "structure": {"cell": {"a": 3.517, "c": 9.968}, "sites": [["Y", "2a", 0, 0, 0], ["Mn", "2c", 0, 0.5, 0.25], ["Fe", "2d", 0, 0.5, 0.75], ["B", "4e", 0, 0, 0.3631]], "relaxed_in": "r²SCAN", "starting_structure": "a calculated one from the Alexandria database"}, "values": {"unscreened_plasma_energy_of_free_electrons_eV": 3.21, "least_unscreened_plasma_energy_over_polarisations_eV": 1.87, "polarisation_of_plasmon_and_onset": "across c", "lowest_plasmon_eV": 18.38, "interband_onset_eV": null, "reflectance_percent": {"450 nm": 44, "550 nm": 44, "633 nm": 49, "650 nm": 49}, "permittivity_at_633_nm": {"ε1": 2.1, "ε2": 16}, "interband_ε2": {"0.5 eV": 55, "0.75 eV": 35, "1 eV": 25, "1.25 eV": 26, "1.5 eV": 20, "2 eV": 16, "3 eV": 12, "5 eV": 7.4}, "colour_CIELAB": {"L*": 73, "a*": 4, "b*": 3, "C*": 5}, "sunlight_absorbed_by_an_opaque_piece_percent": 49, "daylight_through_a_10_nm_film_percent": 31, "width_of_hyperbolic_range_eV": 0.05, "absorption_of_a_small_sphere_in_water_um2_per_um3": {"400 to 700 nm": 16, "700 to 1350 nm": 6.3}, "mean_interband_ε2_from_800_to_2500_nm": 31}, "ground_state": {"method": "r²SCAN", "program": "dft", "energy_above_hull_meV_per_atom": 58, "magnetic_order": "antiferromagnetic", "kind_of_order_is_decided_in_this_method": false}, "notes_on_the_results": {"notes": ["The free electrons' plasma energy is 3.21 eV (3.7 across c and 1.9 along c). The plasmon is given for light polarised across c, where the crystal conducts best. That polarisation's ε₁ first rises through zero at 0.93 eV, but with an ε₂ of 22 that is too damped to count as a plasmon. The lowest zero that is sharp, or has little loss, is the plasmon at 18.38 eV.", "Up to 8 eV, the mean ε₂ of the transitions between bands has local peaks of 59 at 0.6 eV and 14 at 3.7 eV. For light polarised across c, the ε₂ of the transitions between bands is already over 1 at 0.3 eV, the lowest energy that is looked at, so no onset is given. A clear window, in which it stays under 1 just above the plasmon, is looked for only where the plasmon lies under 5 eV.", "At 633 nm, by axis, ε is 3.6 + 18i across c and −1.0 + 13i along c.", "The absorption of a small sphere of it in water has no strong, clear peak between 0.5 and 5 eV, but rises to 66 μm² per μm³ by 5 eV. The sphere's plasmon needs ε₁ near −3.5 and a small ε₂.", "From 0.34 eV to 0.39 eV the crystal is hyperbolic: ε₁ is negative for one polarisation and positive for another, and in both larger in size than ε₂. The loss matters least at 0.36 eV, where ε is −65 + 56i across c and 57 + 49i along c. Its lower end is set by the positive ε₁, and just beyond it ε is 46 + 48i along c. Its upper end is set by the negative ε₁, and just beyond it ε is −46 + 49i across c.", "The remaining notes are on the crystal's structure and ground state.", "The magnetic order is undecided, since the lowest states are too close to rank with confidence."]}, "run_times": {"this_property": ["r²SCAN single point with independent-particle optics (10 atoms, 784 k-points, 196-point k-mesh for the optics, 120 bands, k·p interpolation between the k-points, spin-polarised): 46 s on 16 vCPUs (AMD EPYC)."]}}